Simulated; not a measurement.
{"formula": "MgRuPtSn", "space_group": "Pmmm", "property": "Mössbauer parameters", "of": {"nucleus": "99Ru"}, "method": {"name": "r²SCAN", "program": "dft", "known_error": "In our tests its isomer shifts missed 11 measured ones by 0.06 mm/s on average, of a range of 1.9."}, "notes": ["The parameters are for atoms at rest. Velocities are for the γ ray of 89.4 keV. The coupling is eQVzz, for the excited level's tabulated quadrupole moment Q of +231 mb (Stone, IAEA, INDC(NDS)-0833, 2021).", "The hyperfine field rests on the calculated magnetic order, leaves out its orbital and dipolar parts, which can be as large, and isn't given as a value. In our tests on two oxides, with parallel spins, it was 0.9 and 2.9 times the measured one.", "The isomer shift is against Ru metal, from the density at the nucleus by a straight line that is fitted to the measured shifts of 11 sites. Four of those are complex ions, which we calculated in salts of our own choice. We haven't compared this nucleus's calculated couplings with measured ones.", "Spin–orbit coupling is left out, which can move the gradients at and beside Pt and Sn. In our tests it moved some heavy elements' by next to nothing, and Bi's in Bi₂Se₃ by over half.", "The gradients are those of the magnetic state, whose order, uneven filling of the orbitals or slight distortion can give a site a gradient or an asymmetry that the structure's symmetry forbids."], "caution": "The crystal's structure or ground state is in some doubt; see the notes after the results.", "structure": {"cell": {"a": 3.394, "b": 4.28, "c": 4.411}, "sites": [["Mg", "1a", 0, 0, 0], ["Ru", "1d", 0.5, 0, 0.5], ["Pt", "1f", 0.5, 0.5, 0], ["Sn", "1g", 0, 0.5, 0.5]], "relaxed_in": "r²SCAN", "starting_structure": "a calculated one from the Alexandria database"}, "values": {"sites": {"Ru": {"isomer_shift_mm_per_s": -0.76, "quadrupole_coupling_mm_per_s": 0.36, "Vzz_1e21_V_per_m2": 4.69, "asymmetry": 0.74, "Vzz_axis": "along a", "contact_hyperfine_field_T": null}}}, "ground_state": {"method": "r²SCAN", "program": "dft", "energy_above_hull_meV_per_atom": 86, "magnetic_order": "ferromagnetic", "kind_of_order_is_decided_in_this_method": false}, "notes_on_the_results": {"notes": ["At Ru the calculation gives a contact hyperfine field of −2.3 T, counted as positive along the crystal's net spin moment.", "By Löwdin's projections, Ru's d orbitals hold 7.82 electrons, and dxy + dx²−y² − (dxz + dyz)/2 − dz² is +0.09, with z along the axis of Vzz. These counts move charge from anions to cations, so they compare only between sites with like neighbours, and to about 0.03 electron. A positive imbalance makes Vzz more positive, but uneven p orbitals, which aren't counted, often outweigh it.", "The remaining notes are on the crystal's structure and ground state.", "DFT often gives a metal weak moments that the real one lacks, so this one's may not be real.", "The moments vanish in a run with spin–orbit coupling, so the magnetic order that is given may exist only without it."]}, "run_times": {"this_property": ["r²SCAN single point with electric field gradients, 2 runs (4 atoms, spin-polarised): 1.8 min (6,188 k-points) and 2.9 min (15,504 k-points) on 16 vCPUs.", "r²SCAN single point (4 atoms, 3,380 k-points, spin-polarised): 99 s on 16 vCPUs (Intel Xeon).", "Together these used 1.7 vCPU-hours."]}}